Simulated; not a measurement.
{"material": "amorphous Zr₈₅Hf₁₅ oxide", "family": "optical oxide films and glasses", "design": {"base": "Zr", "second": "Hf", "second_percent": 15, "third": null, "third_percent": 0, "fourth": null, "fourth_percent": 0}, "nominal_atomic_percent": {"Hf": 5.0, "O": 66.67, "Zr": 28.33}, "method": "One cell of this glass, which learned potentials quenched from the melt and DFT then relaxed. One cell's values scatter about the glass's. Springs kept the hot anions from pairing. So fast a quench leaves more disorder than a real glass has, and the composition may really crystallise or unmix. VASP then calculated the cells in r²SCAN+rVV10 at one k-point, without spin. A cell counts as relaxed if no force is over 0.15 eV/Å. A learned potential proposes how the ions follow a strain or a field, and directions in which it slides are pinned. That can leave one cell's modulus a fifth too high. The moduli are Voigt's averages, an upper bound. Neighbours are counted within 1.32 times the cation's usual distance to its three nearest anions, and their means are over the cations. The mean bond length averages each kind of bond's median. The formation energy is from the elements' crystals and molecules, whose runs had their own cutoff and k-meshes, with no correction. The electrons' responses are plain r²SCAN's. The spectrum is of independent electrons on a finer mesh, with the empty bands raised by HSE06's shift. Tauc's line is fitted where α is 30,000 to 200,000 per cm, and no gap is given where it ends well below the cells' lowest transitions. The index is at 633 nm, from ε∞ in a finite field, with that spectrum's dispersion.", "check_against_measurements": {"summary": "Against measurements on dense films and bulk glasses of oxides and oxynitrides, this method's mean error, and its root-mean-square error in a change, were: density 1% low and 5% (45 cases); Young's modulus 18% low and 21% (29 cases); index 1% high and 3% (34 cases); dielectric constant κ 3% low and 37% (76 cases); Tauc gap 13% low and 23% (31 cases, and 1 with no value). Over amorphous materials of all sorts, they were 1% high and 2% for 50 bond lengths, and 1% high and 13% for 53 coordination numbers. No formation energy or thermal conductivity was compared.", "properties": {"density": {"bar": "met", "least_change_taken_as_resolved": "12%"}, "Young's modulus": {"bar": "missed, with an error in a change of 21% (23% among films), against a bar of 11% and 64% for predicting no change", "least_change_taken_as_resolved": "26%"}, "refractive index": {"bar": "missed, with an error in a change of 4.1% among films, against a bar of 3.5% and 19% for predicting no change", "least_change_taken_as_resolved": "7%"}, "dielectric constant κ": {"bar": "missed, with an error in a change of 37% (45% among films), against a bar of 15% and 90% for predicting no change", "least_change_taken_as_resolved": "57%"}, "Tauc gap": {"bar": "missed, with an error in a change of 23%, against a bar of 9% and 39% for predicting no change", "least_change_taken_as_resolved": "26%"}, "mean bond length": {"bar": "missed, with an error in a change of 2.7% among films, against a bar of 2% and 22% for predicting no change", "least_change_taken_as_resolved": "4%"}, "mean coordination number": {"bar": "missed, with an error in a change of 13% (15% among films), against a bar of 10% and 69% for predicting no change", "least_change_taken_as_resolved": "17%"}}}, "known_limit": "In the comparison with measurements, five of nine films with much La or Zr had a calculated κ of 1.6 to 1.8 times the measured one, though two of LaLuO₃ had a third too little. So a rise in κ that comes from adding either may not be real.", "atoms_in_the_cell": {"Hf": 5, "O": 66, "Zr": 28}, "density_g_per_cm3": 5.986, "youngs_modulus_gpa": 148.489, "mean_coordination": 6.424, "mean_bond_length_angstrom": 2.122, "formation_energy_ev_per_atom": -3.678, "static_dielectric_constant": 21.11, "refractive_index": 2.157, "tauc_gap_ev": 5.27, "bulk_modulus_gpa": 147.904, "shear_modulus_gpa": 55.711, "electronic_dielectric_constant": 4.497, "hse06_gap_between_levels_at_gamma_ev": 5.198, "failures": [], "structure_from_the_learned_potential": {"cubic_cell_side_angstrom": 10.786, "positions_angstrom": {"Hf": [[2.998, 0.785, 7.686], [6.813, 2.241, 4.096], [7.239, 8.713, 10.571], [5.472, 0.564, 9.544], [7.828, 0.141, 7.395]], "O": [[5.085, 5.631, 7.086], [10.225, 5.063, 9.478], [0.231, 7.391, 1.598], [1.985, 8.896, 3.889], [4.979, 1.483, 0.685], [8.233, 1.036, 3.328], [6.87, 0.867, 5.755], [2.43, 3.505, 3.611], [7.72, 4.436, 10.38], [4.021, 5.929, 4.577], [1.75, 6.29, 3.414], [1.339, 9.658, 0.484], [4.138, 8.349, 6.05], [10.215, 2.33, 10.33], [2.41, 5.674, 6.685], [3.981, 6.86, 2.103], [10.604, 0.647, 2.27], [0.602, 7.633, 8.925], [4.068, 2.315, 8.763], [4.206, 7.43, 8.997], [3.522, 0.455, 5.717], [9.438, 6.529, 7.306], [5.205, 1.03, 3.864], [8.698, 6.054, 1.978], [9.03, 9.553, 0.734], [7.189, 6.5, 5.919], [1.875, 4.464, 8.908], [4.849, 9.319, 3.656], [3.142, 0.314, 9.86], [0.045, 1.808, 4.58], [2.395, 9.591, 8.051], [9.962, 9.445, 4.076], [9.238, 9.574, 6.81], [7.399, 3.768, 5.235], [9.263, 1.636, 7.5], [8.84, 7.379, 10.349], [1.98, 2.361, 0.228], [2.507, 7.312, 0.052], [6.67, 9.535, 1.643], [6.334, 5.959, 3.278], [5.112, 3.556, 3.667], [7.822, 3.261, 2.483], [5.003, 10.767, 7.705], [2.361, 2.58, 6.523], [3.632, 9.277, 1.35], [5.231, 9.469, 10.193], [6.74, 9.101, 6.5], [1.143, 1.367, 8.412], [6.984, 1.809, 8.917], [4.473, 4.67, 9.477], [4.708, 3.366, 6.074], [10.728, 4.062, 1.749], [7.371, 10.213, 9.229], [6.898, 7.41, 8.847], [0.908, 0.031, 6.113], [0.886, 7.665, 6.342], [6.153, 7.016, 0.687], [2.679, 0.762, 3.108], [8.133, 4.3, 7.751], [7.523, 8.594, 3.818], [10.513, 10.08, 9.296], [5.047, 4.463, 1.18], [9.835, 4.162, 4.137], [10.669, 4.145, 6.746], [9.615, 6.612, 4.677], [2.657, 4.744, 0.804]], "Zr": [[0.857, 10.677, 3.99], [8.324, 5.975, 8.987], [3.593, 4.894, 2.828], [0.306, 2.122, 6.597], [9.859, 2.52, 2.874], [3.611, 4.217, 7.62], [3.879, 3.106, 10.73], [0.689, 5.884, 7.808], [4.31, 0.094, 2.205], [0.767, 4.013, 10.648], [4.242, 6.214, 10.758], [10.391, 5.818, 2.937], [2.16, 7.934, 2.052], [10.564, 8.402, 10.633], [0.457, 9.303, 7.497], [5.498, 7.545, 7.411], [3.211, 9.047, 9.934], [5.758, 5.07, 5.209], [7.157, 4.928, 1.575], [2.549, 7.26, 5.248], [5.228, 10.217, 5.473], [8.978, 4.963, 5.862], [8.524, 8.126, 5.494], [3.55, 2.309, 4.687], [8.56, 2.928, 9.135], [8.641, 9.991, 2.64], [5.854, 7.857, 2.646], [0.899, 0.714, 10.332]]}}, "structure_relaxed_by_dft": {"cubic_cell_side_angstrom": 10.769, "positions_angstrom": {"Hf": [[2.983, 0.784, 7.668], [6.809, 2.231, 4.096], [7.209, 8.708, 10.559], [5.462, 0.573, 9.517], [7.816, 0.141, 7.386]], "O": [[5.073, 5.621, 7.088], [10.206, 5.061, 9.455], [0.218, 7.374, 1.6], [1.979, 8.885, 3.883], [4.974, 1.47, 0.666], [8.246, 1.037, 3.34], [6.87, 0.877, 5.747], [2.417, 3.512, 3.602], [7.704, 4.438, 10.356], [4.014, 5.924, 4.579], [1.744, 6.287, 3.416], [1.324, 9.632, 0.518], [4.138, 8.343, 6.046], [10.199, 2.343, 10.316], [2.405, 5.658, 6.67], [3.965, 6.855, 2.095], [10.609, 0.651, 2.241], [0.602, 7.623, 8.915], [4.07, 2.293, 8.751], [4.198, 7.413, 8.985], [3.514, 0.452, 5.702], [9.415, 6.538, 7.286], [5.216, 1.008, 3.857], [8.673, 6.057, 2.003], [8.995, 9.535, 0.734], [7.164, 6.502, 5.912], [1.883, 4.458, 8.899], [4.824, 9.281, 3.656], [3.105, 0.307, 9.84], [0.056, 1.796, 4.561], [2.408, 9.569, 8.021], [9.942, 9.44, 4.084], [9.239, 9.571, 6.807], [7.387, 3.768, 5.219], [9.25, 1.635, 7.487], [8.814, 7.368, 10.34], [1.98, 2.365, 0.223], [2.486, 7.29, 0.048], [6.625, 9.553, 1.653], [6.288, 5.926, 3.269], [5.095, 3.53, 3.662], [7.802, 3.248, 2.468], [4.994, 10.738, 7.681], [2.361, 2.577, 6.51], [3.619, 9.262, 1.334], [5.215, 9.46, 10.176], [6.749, 9.103, 6.498], [1.13, 1.355, 8.394], [6.976, 1.798, 8.882], [4.479, 4.658, 9.464], [4.712, 3.347, 6.069], [10.714, 4.072, 1.743], [7.355, 10.204, 9.222], [6.878, 7.41, 8.845], [0.922, 0.034, 6.104], [0.877, 7.652, 6.337], [6.145, 7.007, 0.693], [2.708, 0.76, 3.102], [8.115, 4.298, 7.729], [7.51, 8.572, 3.812], [10.507, 10.062, 9.297], [5.042, 4.452, 1.182], [9.822, 4.14, 4.135], [10.653, 4.142, 6.739], [9.601, 6.592, 4.668], [2.661, 4.74, 0.8]], "Zr": [[0.874, 10.669, 3.975], [8.306, 5.976, 8.967], [3.604, 4.888, 2.827], [0.307, 2.115, 6.578], [9.854, 2.52, 2.857], [3.612, 4.203, 7.608], [3.876, 3.105, 10.714], [0.688, 5.878, 7.794], [4.355, 0.068, 2.187], [0.77, 4.021, 10.632], [4.232, 6.203, 10.742], [10.388, 5.811, 2.939], [2.148, 7.93, 2.039], [10.532, 8.387, 10.62], [0.463, 9.292, 7.496], [5.497, 7.539, 7.393], [3.196, 9.023, 9.909], [5.75, 5.056, 5.215], [7.151, 4.922, 1.56], [2.541, 7.249, 5.235], [5.219, 10.205, 5.47], [8.963, 4.948, 5.85], [8.537, 8.122, 5.492], [3.538, 2.3, 4.663], [8.551, 2.922, 9.11], [8.615, 9.974, 2.642], [5.837, 7.832, 2.657], [0.901, 0.711, 10.349]]}}, "run_times": ["melt and quench on the learned potential PET-MAD-S 1.6 (with VASP's single points, to correct its pressure), 6 runs (99 atoms): 5,171 to 7,827 s each on 4 vCPUs (AMD EPYC).", "r²SCAN+rVV10 relaxation in VASP, 6 runs (99 atoms): 282 to 1,756 s each on 16 vCPUs (AMD EPYC).", "r²SCAN response to a field in VASP, 4 runs (99 atoms): 1,074 to 2,651 s each on 16 vCPUs (AMD EPYC, Intel Xeon).", "r²SCAN+rVV10 force constants in VASP, 4 runs (99 atoms): 625 to 764 s each on 16 vCPUs (AMD EPYC).", "r²SCAN+rVV10 elastic constants in VASP, 6 runs (99 atoms): 776 to 1,337 s each on 16 vCPUs (AMD EPYC, Intel Xeon).", "HSE06 levels in VASP, 4 runs (99 atoms): 292 to 373 s each on 16 vCPUs (AMD EPYC).", "r²SCAN optical spectrum in VASP, 4 runs (99 atoms): 613 to 1,039 s each on 16 vCPUs (AMD EPYC)."]}